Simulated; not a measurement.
{"formula": "Y4FeSn", "space_group": "P-1", "property": "Mössbauer parameters", "of": {"nucleus": "119Sn"}, "method": {"name": "r²SCAN", "program": "dft", "known_error": "In our tests its isomer shifts missed 27 measured ones by 0.12 mm/s on average, and its splittings were typically a quarter off, and too large for tin(II)."}, "notes": ["The parameters are for atoms at rest. Velocities are for the γ ray of 23.87 keV. The splitting has the sign of eQVzz, for the excited level's tabulated quadrupole moment Q of −132 mb (Stone, IAEA, INDC(NDS)-0833, 2021).", "The hyperfine field rests on the calculated magnetic order, leaves out its orbital and dipolar parts, and isn't given as a value. At Sb in Pd₂MnSb it was 15% too large (Phys. Rev. C 13, OSTI 7362589).", "The isomer shift is against CaSnO₃ or SnO₂, from the density at the nucleus by a straight line that is fitted to the measured shifts of 27 sites. How well it ranks similar crystals hasn't been tested.", "Spin–orbit coupling is left out, which can move the gradients at and beside Sn. In our tests it moved some heavy elements' by next to nothing, and Bi's in Bi₂Se₃ by over half.", "The gradients are those of the magnetic state, whose order, uneven filling of the orbitals or slight distortion can give a site a gradient or an asymmetry that the structure's symmetry forbids.", "The remaining notes are on the crystal's structure and ground state.", "r²SCAN puts the magnetic metals Cr, Fe and Co too low in energy beside many of their compounds, so one that has been made can seem unstable, most of all where that element is among its competing phases.", "r²SCAN can give a metal moments that are too large, or that the real one lacks, and can choose the wrong order."], "caution": "The crystal's structure or ground state is in some doubt; see the notes after the results.", "structure": {"cell": {"a": 6.127, "b": 7.546, "c": 8.488, "alpha": 111.29, "beta": 105.24, "gamma": 102.8}, "sites": [["Y", "2i", 0.0413, 0.3821, 0.2288], ["Y", "2i", 0.1916, 0.847, 0.2331], ["Y", "2i", 0.3187, 0.3231, 0.6372], ["Y", "2i", 0.3685, 0.1532, 0.9967], ["Fe", "2i", 0.3008, 0.5014, 1], ["Sn", "2i", 0.3048, 0.7947, 0.6002]], "relaxed_in": "r²SCAN", "starting_structure": "a calculated one from the Alexandria database"}, "values": {"sites": {"Sn": {"isomer_shift_mm_per_s": 1.79, "quadrupole_splitting_mm_per_s": -1.45, "Vzz_1e21_V_per_m2": 17.4, "asymmetry": 0.23, "Vzz_axis": "at 84° to its shortest bond (to Y)", "contact_hyperfine_field_T": null}}}, "ground_state": {"method": "r²SCAN", "program": "dft", "energy_above_hull_meV_per_atom": 105, "magnetic_order": "ferromagnetic", "kind_of_order_is_decided_in_this_method": false}, "notes_on_the_results": {"notes": ["At Sn the calculation gives a contact hyperfine field of −2.2 T, counted as positive along the crystal's net spin moment.", "By Löwdin's projections, Sn's valence shell holds 1.40 s and 3.37 p electrons, of which the p orbital along the axis of Vzz holds 1.06 electrons, and the two across it 1.16 each on average. These counts move charge from anions to cations, so they compare only between sites with like neighbours, and to about 0.03 electron. In our tests an imbalance of under 0.2 electron followed the gradient poorly. In a few test crystals an s electron was worth about +3.6 mm/s of shift, and a p electron −0.4.", "The remaining notes are on the crystal's structure and ground state.", "The crystal's relaxation began in space group C2/c with 12 atoms in the primitive cell, and didn't keep that symmetry.", "The magnetic order is undecided, since an order that lay near or below parallel spins in rougher runs has no final run on this structure."]}, "run_times": {"this_property": ["r²SCAN single point with electric field gradients, 2 runs (24 atoms, spin-polarised): 5.8 min (144 k-points) and 13 min (336 k-points) on 16 vCPUs (Intel Xeon).", "r²SCAN single point (24 atoms, 144 k-points, spin-polarised): 3.4 min on 16 vCPUs (Intel Xeon).", "Together these used 6.0 vCPU-hours."]}}